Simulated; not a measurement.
{"material": "amorphous La₅₇Hf₄₃ oxide", "family": "amorphous high-κ oxides", "design": {"base": "La", "second": "Hf", "second_percent": 43, "third": null, "third_percent": 0, "fourth": null, "fourth_percent": 0, "nitrogen": 0}, "nominal_atomic_percent": {"Hf": 15.84, "La": 20.99, "O": 63.17}, "method": "One cell of this glass, which learned potentials quenched from the melt and DFT then relaxed. One cell's values scatter about the glass's. Springs kept the hot anions from pairing. So fast a quench leaves more disorder than a real glass has, and the composition may really crystallise or unmix. VASP then calculated the cells in r²SCAN+rVV10 at one k-point, without spin. A learned potential proposes how the ions follow a strain or a field, and directions in which it slides are pinned. That can leave one cell's modulus a fifth too high. The moduli are Voigt's averages, an upper bound. Neighbours are counted within 1.32 times the cation's usual distance to its three nearest anions, and their means are over the cations. The mean bond length averages each kind of bond's median. The formation energy is from the elements' crystals and molecules, with no correction. The electrons' responses are plain r²SCAN's. The spectrum is of independent electrons on a finer mesh, with the empty bands raised by HSE06's shift. Tauc's line is fitted where α is 30,000 to 200,000 per cm, and no gap is given where it ends well below the cells' lowest transitions. The index is at 633 nm, from ε∞ in a finite field, with that spectrum's dispersion.", "check_against_measurements": {"summary": "Against measurements on dense films and bulk glasses of oxides and oxynitrides, this method's mean error, and its root-mean-square error in a change, were: density 1% low and 5% (45 cases); Young's modulus 18% low and 21% (29 cases); index 1% high and 3% (34 cases); dielectric constant κ 3% low and 37% (76 cases); Tauc gap 13% low and 23% (31 cases, and 1 with no value). Over amorphous materials of all sorts, they were 1% high and 2% for 50 bond lengths, and 1% high and 13% for 53 coordination numbers. No formation energy or thermal conductivity was compared.", "properties": {"density": {"bar": "met", "least_change_taken_as_resolved": "12%"}, "Young's modulus": {"bar": "missed, with an error in a change of 21% (23% among films), against a bar of 11% and 64% for predicting no change", "least_change_taken_as_resolved": "26%"}, "refractive index": {"bar": "missed, with an error in a change of 4.1% among films, against a bar of 3.5% and 19% for predicting no change", "least_change_taken_as_resolved": "7%"}, "dielectric constant κ": {"bar": "missed, with an error in a change of 37% (45% among films), against a bar of 15% and 90% for predicting no change", "least_change_taken_as_resolved": "57%"}, "Tauc gap": {"bar": "missed, with an error in a change of 23%, against a bar of 9% and 39% for predicting no change", "least_change_taken_as_resolved": "26%"}, "mean bond length": {"bar": "missed, with an error in a change of 2.7% among films, against a bar of 2% and 22% for predicting no change", "least_change_taken_as_resolved": "4%"}, "mean coordination number": {"bar": "missed, with an error in a change of 13% (15% among films), against a bar of 10% and 69% for predicting no change", "least_change_taken_as_resolved": "17%"}}}, "known_limit": "In the comparison with measurements, five of nine films with much La or Zr had a calculated κ of 1.6 to 1.8 times the measured one, though two of LaLuO₃ had a third too little. So a rise in κ that comes from adding either may not be real.", "atoms_in_the_cell": {"Hf": 16, "La": 22, "O": 65}, "density_g_per_cm3": 7.293, "youngs_modulus_gpa": 106.149, "mean_coordination": 6.395, "mean_bond_length_angstrom": 2.314, "formation_energy_ev_per_atom": -3.758, "bulk_modulus_gpa": 103.619, "shear_modulus_gpa": 39.928, "failures": [], "structure_from_the_learned_potential": {"cubic_cell_side_angstrom": 11.659, "positions_angstrom": {"Hf": [[0.689, 3.128, 9.23], [1.728, 0.409, 7.457], [8.224, 9.47, 5.092], [11.329, 8.689, 4.356], [5.846, 7.446, 3.737], [3.429, 10.245, 10.348], [0.44, 3.339, 5.544], [0.875, 6.018, 2.902], [8.734, 3.717, 8.018], [6.95, 4.692, 2.272], [5.868, 10.311, 2.089], [0.39, 2.495, 1.893], [0.153, 8.215, 11.413], [4.033, 1.599, 9.77], [2.847, 6.677, 5.616], [3.901, 4.105, 3.398]], "La": [[3.041, 6.723, 9.041], [11.344, 6.032, 8.219], [6.034, 4.118, 10.296], [10.32, 11.275, 2.281], [0.037, 9.212, 7.97], [7.983, 1.58, 0.311], [2.134, 0.467, 4.126], [9.897, 0.651, 6.834], [9.278, 5.221, 4.59], [5.657, 7.84, 11.535], [6.769, 1.538, 4.707], [4.305, 1.415, 1.259], [9.968, 4.552, 0.192], [6.835, 0.841, 8.473], [0.425, 0.115, 10.888], [8.975, 7.731, 1.835], [3.691, 3.439, 6.785], [4.841, 10.003, 6.767], [2.561, 9.131, 2.153], [8.874, 9.712, 10.415], [2.526, 4.693, 0.247], [7.826, 7.205, 7.899]], "O": [[0.343, 4.572, 1.546], [8.137, 2.593, 9.644], [1.866, 10.674, 8.922], [1.554, 7.59, 4.156], [2.832, 5.599, 2.453], [5.87, 1.396, 10.879], [6.526, 9.604, 3.895], [1.027, 4.136, 7.333], [0.679, 10.214, 3.535], [5.224, 3.596, 1.903], [1.533, 4.925, 9.81], [10.761, 7.074, 3.353], [7.099, 9.134, 6.711], [4.387, 7.884, 5.156], [5.87, 0.259, 6.366], [4.73, 10.143, 0.27], [2.933, 11.114, 6.127], [0.67, 2.662, 11.227], [7.316, 7.918, 10.057], [5.173, 2.753, 8.508], [10.483, 4.051, 9.214], [2.939, 0.493, 11.097], [4.252, 8.642, 9.471], [5.397, 5.468, 3.838], [7.858, 2.289, 6.869], [6.522, 0.583, 2.167], [9.345, 5.473, 6.977], [7.288, 4.974, 8.57], [9.86, 7.855, 8.619], [7.351, 9.482, 0.995], [8.965, 5.363, 2.203], [8.59, 11.467, 5.033], [3.886, 5.779, 7.125], [10.625, 9.344, 0.993], [1.884, 1.932, 5.976], [10.284, 6.847, 11.552], [3.879, 3.094, 11.1], [10.154, 8.817, 5.953], [10.089, 2.399, 1.478], [7.634, 3.653, 3.849], [0.223, 11.158, 6.517], [7.794, 7.35, 4.44], [8.763, 11.187, 8.569], [11.605, 4.875, 4.388], [1.166, 7.307, 1.284], [4.518, 2.629, 4.671], [11.135, 9.793, 10.11], [1.888, 9.566, 11.577], [1.567, 7.387, 6.964], [3.881, 11.154, 2.754], [4.78, 8.439, 2.294], [0.223, 2.03, 3.864], [6.672, 6.682, 1.862], [0.929, 7.591, 9.636], [7.562, 3.967, 0.452], [9.608, 9.413, 3.482], [0.037, 1.255, 8.622], [4.544, 11.422, 8.936], [9.589, 0.028, 0.023], [0.727, 0.538, 1.565], [2.593, 4.743, 4.967], [2.56, 2.77, 2.323], [4.399, 5.908, 10.837], [2.48, 2.101, 8.576], [10.345, 2.973, 6.328]]}}, "structure_relaxed_by_dft": {"cubic_cell_side_angstrom": 11.654, "positions_angstrom": {"Hf": [[0.699, 3.13, 9.236], [1.719, 0.41, 7.45], [8.229, 9.461, 5.092], [11.329, 8.693, 4.349], [5.837, 7.455, 3.746], [3.425, 10.244, 10.335], [0.454, 3.355, 5.535], [0.867, 6.021, 2.901], [8.74, 3.708, 8.025], [6.938, 4.705, 2.284], [5.858, 10.311, 2.096], [0.409, 2.485, 1.868], [0.155, 8.198, 11.411], [4.028, 1.603, 9.762], [2.845, 6.674, 5.608], [3.899, 4.1, 3.405]], "La": [[3.032, 6.712, 9.029], [11.337, 6.021, 8.231], [6.034, 4.118, 10.304], [10.306, 11.276, 2.278], [0.048, 9.201, 7.963], [7.986, 1.569, 0.304], [2.135, 0.469, 4.13], [9.9, 0.655, 6.827], [9.265, 5.225, 4.597], [5.648, 7.859, 11.527], [6.759, 1.544, 4.703], [4.312, 1.428, 1.253], [9.963, 4.541, 0.202], [6.821, 0.842, 8.447], [0.416, 0.107, 10.874], [8.963, 7.739, 1.837], [3.679, 3.437, 6.782], [4.825, 9.969, 6.782], [2.547, 9.146, 2.128], [8.875, 9.699, 10.391], [2.547, 4.706, 0.269], [7.83, 7.2, 7.896]], "O": [[0.338, 4.562, 1.56], [8.147, 2.588, 9.644], [1.862, 10.675, 8.921], [1.556, 7.592, 4.148], [2.831, 5.594, 2.476], [5.862, 1.392, 10.87], [6.553, 9.58, 3.866], [1.031, 4.135, 7.348], [0.699, 10.208, 3.539], [5.211, 3.609, 1.893], [1.541, 4.916, 9.825], [10.769, 7.087, 3.319], [7.075, 9.111, 6.694], [4.391, 7.894, 5.178], [5.879, 0.236, 6.354], [4.696, 10.113, 0.28], [2.929, 11.102, 6.132], [0.664, 2.656, 11.236], [7.3, 7.931, 10.045], [5.161, 2.758, 8.496], [10.48, 4.048, 9.233], [2.943, 0.493, 11.09], [4.232, 8.643, 9.43], [5.387, 5.472, 3.843], [7.861, 2.289, 6.866], [6.538, 0.589, 2.163], [9.343, 5.474, 6.983], [7.3, 4.974, 8.583], [9.848, 7.862, 8.621], [7.341, 9.5, 0.979], [8.939, 5.368, 2.213], [8.595, 11.461, 5.016], [3.881, 5.771, 7.11], [10.641, 9.334, 1.0], [1.873, 1.929, 5.988], [10.28, 6.829, 11.553], [3.884, 3.102, 11.076], [10.143, 8.804, 5.946], [10.093, 2.379, 1.495], [7.615, 3.664, 3.864], [0.221, 11.143, 6.5], [7.794, 7.325, 4.453], [8.752, 11.19, 8.556], [11.588, 4.909, 4.408], [1.198, 7.281, 1.26], [4.505, 2.62, 4.679], [11.139, 9.765, 10.107], [1.882, 9.548, 11.553], [1.565, 7.388, 6.948], [3.898, 11.179, 2.749], [4.759, 8.449, 2.316], [0.249, 2.062, 3.858], [6.647, 6.694, 1.866], [0.921, 7.567, 9.626], [7.565, 3.961, 0.465], [9.605, 9.409, 3.484], [0.034, 1.256, 8.613], [4.551, 11.421, 8.933], [9.6, 0.021, 0.017], [0.727, 0.515, 1.562], [2.557, 4.73, 4.963], [2.571, 2.769, 2.312], [4.409, 5.921, 10.827], [2.471, 2.093, 8.573], [10.357, 2.976, 6.337]]}}, "run_times": ["melt and quench on the learned potential PET-MAD-S 1.6, 5 runs (98 to 103 atoms): 5,199 to 12,194 s each on 4 vCPUs (AMD EPYC, Intel Xeon).", "r²SCAN+rVV10 relaxation in VASP, 6 runs (98 to 103 atoms): 651 to 2,847 s each on 16 vCPUs (AMD EPYC, Intel Xeon).", "r²SCAN response to a field in VASP, 4 runs (98 to 103 atoms): 1,911 to 3,703 s each on 16 vCPUs (AMD EPYC, Intel Xeon).", "r²SCAN+rVV10 force constants in VASP, 4 runs (98 to 103 atoms): 771 to 2,779 s each on 16 vCPUs (AMD EPYC, Intel Xeon).", "r²SCAN+rVV10 elastic constants in VASP, 6 runs (98 to 103 atoms): 1,272 to 3,362 s each on 16 vCPUs (AMD EPYC, Intel Xeon).", "HSE06 levels in VASP, 4 runs (98 to 103 atoms): 362 to 660 s each on 16 vCPUs (AMD EPYC, Intel Xeon).", "r²SCAN optical spectrum in VASP, 4 runs (98 to 103 atoms): 865 to 1,078 s each on 16 vCPUs (AMD EPYC, Intel Xeon).", "r²SCAN response to a field in VASP (again, by damped steps, as the Born charges had missed their sum rule) (98 atoms): 1,827 s on 16 vCPUs (Intel Xeon).", "melt and quench on the learned potential PET-MAD-S 1.6 (with VASP's single points, to correct its pressure) (103 atoms): 8,940 s on 4 vCPUs (Intel Xeon)."]}